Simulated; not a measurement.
{"formula": "CrZrTe4", "space_group": "P2/m", "property": "orbital make-up of the electronic states", "method": {"name": "r²SCAN+rVV10, with Löwdin's projections of the states", "program": "our DFT code", "known_error": "In our tests on 61 crystals, our DFT code and VASP agreed within 0.05 eV on a centre and 1 point on a share nine times in ten, but another choice of orbitals often changes a share by 10 to 60% of itself, and typically moves a centre by 0.1 eV, or by 0.3 for an early metal's d and 0.7 for a metal's p."}, "notes": ["Our DFT code projects the states on free atoms' orbitals, made orthogonal by Löwdin's method, and our own script averages over energy, so counts and shares are approximate.", "A shell's centre is the mean energy of the middle 80% of its filled states, over all its element's atoms, and its marks are the means around their 10% and 90% points. Its count includes its share of the bonds, so a formally empty shell has one too.", "Energies are from the Fermi level, and states are counted down to −17 eV. A shell may have gaps between its marks, so its centre is a mean and needn't be a level. Weight in a distant band can pull a mark far out, and the centre too.", "Densities of states are of both spins, and are converged to about 5%, except beside narrow peaks and in dips. Those at the Fermi level are averaged over about 0.1 eV, so beside a steep edge they take in its tail.", "The rest of the states lies in shells that aren't named, such as most elements' outer s, or in no orbital, as between the atoms. Most metals' empty p shells aren't projected on, so their neighbours' counts and shares take in part of that weight.", "These states are calculated without spin–orbit coupling, which would split Te 5p.", "The remaining notes are on the crystal's structure and ground state.", "r²SCAN+rVV10 can give a metal moments that are too large, or that the real one lacks, and can choose the wrong order."], "caution": "The crystal's structure or ground state is in some doubt; see the notes after the results.", "values": {"filled_shells": {"Cr 3d": {"electrons_per_atom": 4.9, "centre_eV": -1.92, "lower_mark_eV": -3.8, "upper_mark_eV": -0.9}, "Zr 4d": {"electrons_per_atom": 2.9, "centre_eV": null, "lower_mark_eV": null, "upper_mark_eV": -0.9}, "Te 5s": {"electrons_per_atom": 1.8, "centre_eV": -10.82, "lower_mark_eV": -11.6, "upper_mark_eV": -8.0}, "Te 5p": {"electrons_per_atom": 4.3, "centre_eV": -2.41, "lower_mark_eV": -4.2, "upper_mark_eV": -0.7}}, "states_at_the_fermi_level_per_eV_per_atom": 0.38, "mean_states_per_eV_per_atom_in_ranges_from_the_fermi_level": {"−1.5 to 0 eV": 0.86, "−0.3 to 0 eV": 0.44, "0 to 0.3 eV": 0.32, "0 to 1.5 eV": 0.35}, "shares_at_the_fermi_level_percent": {"Te 5p": 73, "Cr 3d": 13, "Zr 4d": 10, "Te 5s": 1, "the rest": 3}, "states_at_the_fermi_level_per_eV_per_atom_of_its_element": {"Cr 3d": 0.29, "Zr 4d": 0.23, "Te 5s": 0.007, "Te 5p": 0.42}}, "structure": {"cell": {"a": 6.659, "b": 3.919, "c": 6.566, "beta": 90.61}, "sites": [["Cr", "1a", 0, 0, 0], ["Zr", "1e", 0.5, 0.5, 0], ["Te", "2m", 0.3197, 0, 0.7323], ["Te", "2n", 0.1509, 0.5, 0.2501]], "relaxed_in": "r²SCAN+rVV10", "starting_structure": "a calculated one, made by putting other elements into a structure from the Materials Project or the Crystallography Open Database and relaxing it with the learned potential PET-OMat"}, "ground_state": {"method": "r²SCAN+rVV10", "program": "our DFT code", "energy_above_hull_meV_per_atom": 51, "magnetic_order": "ferromagnetic", "kind_of_order_is_decided_in_this_method": false}, "notes_on_the_results": {"notes": ["Part of Zr 4d lies far down, among the s bands, which pull its lower mark down to −7.5 eV, and can pull its centre too, which comes out at −2.49 eV, so neither is given as a value.", "Within 1.5 eV of the Fermi level the density of states, per eV and atom and averaged over about 0.1 eV, is highest (1.54) at −1.35 eV. It stays above half of that from −2.88 to −0.78 eV, which reaches beyond those 1.5 eV. Within 1.5 eV of the Fermi level it is lowest (0.11) at +0.65 eV.", "The remaining notes are on the crystal's structure and ground state.", "The magnetic order is undecided, since the lowest states are too close to rank with confidence."]}, "run_times": {"this_property": ["Our DFT code, r²SCAN+rVV10 single point with density of states (6 atoms, 324 k-points, 1,700-point k-mesh for the density of states, spin-polarised): 56 s on 16 vCPUs (AMD EPYC)."]}}